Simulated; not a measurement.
{"material": "amorphous SiO₂/largely crystalline HfO₂ with an oxide layer of Th, at 10.9×10¹⁴ cations/cm²", "family": "thinner and thicker dipole layers between amorphous silica and largely crystalline hafnia", "design": {"dopant": "Th", "codopant": null, "share": 50, "cations": 12}, "added_cations_1e14_per_cm2": {"Th": 10.88}, "method": "Learned potentials made this structure. NEP89 quenched the two films, and PET-MAD relaxed them, and then, with every mass set to 25 u, melted the middle of the stack at 5000 K, held it at 3200 K for 4.5 ps, cooled it to 1400 K in 9 ps and then to 100 K, and relaxed it. r²SCAN at 500 eV (PAW, Γ point, dipole correction) then relaxed it for up to 12 steps, towards 0.12 eV/Å. Atoms tagged 0 stayed where the potentials put them, and those tagged 2 moved as one body. The undoped stacks' and crystalline oxides' values were calculated beforehand in the DFT code, with the same PAW files. A threshold shift is the vacuum step of a blank, which is the same stack with a layer of HfO₂, less this stack's. The blank's layer has as many cations as this one. What HSE06 adds to the blank is taken from a blank with eight. No cell was tested for whether bonds still join the silica to the hafnia.", "check_against_measurements": "At this dose the method failed its check. With La, Al and Y, mean shifts from the blank were 0.37 V off, where predicting no shift gives 0.29, though the three came out in the measured order. From the stack with no layer, which wasn't the check's zero, they were 0.20 V off. The measured values were interpolated or scaled from other doses, and the other elements and quantities are unchecked at this one. No measured shift was compared for Th.", "limits": "There is no silicon channel, gate metal or fixed charge, and the layer was put at the interface by hand. The potentials have no explicit long-range electrostatics. PET-MAD's energies favour large dipoles more than r²SCAN's do, so it probably exaggerates differences between layers. The slab's free faces can set its gap. The melt's height is fixed by an assumed volume for each oxide, which the added thickness mostly repeats.", "note": "This is one small glass. Its step scatters from glass to glass by 0.6 to 1.2 V, depending on the layer, so only the mean of many is a prediction. A state's shares are as the DFT code divides it among the atoms, and another division would give other shares.", "zero_of_the_shifts": "The blank only adds HfO₂ to HfO₂, which should shift nothing, yet its vacuum step lies 0.41 ± 0.05 V from that of the stack with no layer, for an unknown cause. So the zero of these shifts is unsure by about that much, and those from the blank were mostly more negative than the measured ones.", "threshold_shift_of_all_cells_V": {"mean": -0.515, "standard_error": 0.069, "cells": 127, "mean_from_the_stack_with_no_layer": -0.105}, "r2SCAN": {"vacuum_step_hafnia_less_silica_eV": -1.205, "slab_gap_eV": 4.091, "highest_filled_state_shares": {"Si": 0.0, "O": 0.93, "Hf": 0.01, "Th": 0.06}, "lowest_empty_state_shares": {"Si": 0.0, "O": 0.47, "Hf": 0.53, "Th": 0.01}, "threshold_shift_V": -0.298, "largest_force_left_eV_per_angstrom": 0.115, "dopants": {"Th": {"effective_coordination_number": 6.17, "oxygen_bond_angstrom": 2.365, "share_of_its_oxygens_on_Si": 0.35, "share_of_its_oxygens_on_Hf": 0.47}}, "Si_O_Si_bridges": 41, "oxygens_on_one_Si": 14, "O_O_bonds": 0}, "structure_from_the_learned_potentials": {"cell_angstrom": [10.5, 10.5, 31.0], "elements": "Si O O Si O O Si O O O O O O O O O O O Si Si O Si O O O O Si Si O O Si O O Si Si O Si O Si Si O O O O Si Si O O O O O O O Si Si O O O Si Si Si O O Si O O O Si O O O Si O O O O Hf O O O O Hf O O O O Hf O O O O O O Hf O Hf O O Hf O O O O Hf Hf Hf Hf Hf O Hf Hf Hf Hf O Hf Hf Hf O Hf O O O O Hf O Hf O O O O O O O O O O Hf O O Hf O Hf O O Th O O Th O O O O O O O O O O Th O Th Th O O Th Th Th Th O O O O O O Th O O Th Th O", "tags": "001001101000110110010000100110111011001001111000011011011100100101110101111211211112112222121222212212221121211121221122111221112212122211222112111111111111111111111111111111111111", "positions_angstrom": [[9.808, 4.388, 5.945], [6.827, 3.411, 7.738], [9.764, 6.656, 11.689], [0.954, 9.727, 6.392], [6.502, 7.398, 5.396], [5.011, 6.424, 9.703], [2.937, 4.485, 9.142], [2.878, 5.903, 8.3], [8.669, 7.69, 9.663], [0.759, 0.532, 5.406], [5.803, 4.938, 5.948], [9.678, 7.114, 7.4], [5.334, 5.635, 12.42], [4.278, 1.803, 11.542], [9.866, 4.404, 7.559], [3.357, 8.31, 9.511], [1.033, 9.213, 13.544], [4.779, 7.23, 7.233], [6.358, 0.833, 6.38], [9.711, 10.143, 10.896], [8.28, 4.0, 5.55], [10.03, 7.358, 5.837], [0.396, 3.266, 5.452], [7.738, 0.859, 7.279], [6.154, 4.145, 10.297], [0.888, 8.255, 5.711], [6.811, 3.658, 6.142], [10.162, 7.392, 10.266], [2.713, 9.802, 11.61], [4.859, 0.7, 7.096], [0.018, 4.73, 9.007], [4.818, 8.17, 11.999], [5.564, 4.19, 15.027], [3.263, 0.778, 7.53], [5.81, 3.291, 8.982], [3.0, 4.672, 10.767], [3.914, 7.117, 8.576], [10.159, 9.804, 7.414], [4.595, 1.066, 10.157], [6.037, 6.415, 6.591], [4.265, 3.652, 8.557], [0.296, 0.565, 11.684], [6.55, 10.054, 13.892], [1.417, 3.886, 8.978], [2.404, 4.857, 12.279], [0.844, 1.93, 6.257], [7.196, 6.24, 7.75], [6.655, 10.052, 5.399], [10.175, 5.834, 5.27], [3.746, 8.723, 16.466], [0.467, 6.28, 9.428], [2.39, 1.992, 6.82], [0.221, 8.859, 10.501], [1.541, 10.431, 12.539], [7.415, 8.677, 5.793], [8.575, 9.693, 11.965], [9.358, 4.491, 10.173], [3.301, 1.008, 9.133], [9.21, 0.554, 7.926], [8.287, 7.394, 8.168], [8.726, 5.331, 11.435], [6.299, 2.237, 5.535], [8.869, 8.301, 5.149], [3.942, 8.988, 10.928], [10.222, 1.77, 7.456], [7.351, 6.191, 11.072], [5.063, 10.044, 10.396], [5.794, 5.615, 10.88], [7.6, 8.695, 7.436], [9.134, 0.354, 9.545], [2.43, 9.941, 7.06], [3.978, 1.826, 17.068], [2.75, 1.026, 17.749], [8.246, 9.089, 21.201], [6.33, 5.588, 22.14], [6.305, 8.935, 25.84], [4.21, 7.743, 18.152], [2.817, 7.428, 21.339], [2.806, 8.937, 25.842], [8.706, 2.606, 21.374], [2.069, 5.441, 15.244], [5.539, 9.528, 15.716], [6.421, 10.454, 22.345], [4.551, 6.532, 23.837], [5.559, 8.064, 21.526], [2.811, 5.093, 22.133], [4.55, 2.534, 25.414], [9.803, 6.496, 25.799], [1.053, 9.256, 24.028], [2.803, 3.683, 25.851], [6.074, 0.847, 20.122], [6.301, 1.241, 25.784], [0.654, 9.921, 19.19], [2.804, 10.372, 24.308], [1.045, 1.286, 23.829], [6.305, 10.372, 24.312], [4.549, 1.281, 23.828], [6.994, 2.201, 13.759], [9.804, 10.376, 24.314], [9.805, 8.939, 25.846], [9.903, 0.464, 22.185], [4.554, 9.254, 24.023], [8.054, 1.285, 23.832], [4.555, 7.788, 25.418], [1.12, 6.137, 21.487], [8.03, 0.649, 21.389], [1.051, 2.534, 25.419], [4.456, 6.239, 21.57], [6.298, 3.683, 25.841], [4.876, 10.034, 21.176], [0.088, 2.404, 22.183], [5.548, 4.901, 17.962], [8.056, 7.788, 25.419], [7.822, 2.15, 16.234], [6.301, 5.123, 24.318], [2.802, 5.123, 24.324], [7.424, 7.397, 21.972], [1.019, 7.837, 15.881], [1.054, 7.79, 25.424], [9.801, 1.244, 25.789], [4.742, 3.044, 17.847], [2.971, 10.217, 21.771], [4.036, 9.277, 19.509], [9.803, 5.126, 24.325], [8.056, 6.534, 23.836], [2.09, 9.016, 20.286], [0.357, 7.991, 20.926], [8.343, 6.712, 20.416], [8.054, 4.008, 24.031], [8.057, 9.257, 24.026], [0.985, 2.427, 20.549], [2.804, 6.495, 25.795], [4.101, 10.445, 14.608], [2.799, 1.241, 25.779], [1.052, 4.01, 24.036], [6.306, 6.492, 25.789], [7.826, 7.615, 16.502], [0.549, 5.442, 19.692], [4.549, 4.005, 24.026], [8.051, 2.537, 25.418], [9.801, 3.685, 25.851], [9.476, 8.794, 19.605], [10.026, 5.238, 15.566], [1.049, 6.537, 23.841], [8.494, 0.706, 14.554], [2.547, 6.407, 12.801], [8.562, 7.488, 14.561], [4.745, 2.037, 13.677], [5.869, 7.646, 14.814], [9.239, 7.722, 17.916], [6.091, 8.18, 17.487], [2.214, 7.598, 18.649], [3.39, 2.346, 15.643], [7.647, 9.721, 16.193], [8.506, 4.716, 12.863], [8.686, 0.297, 19.378], [9.624, 2.616, 14.324], [1.966, 1.106, 13.591], [8.828, 4.516, 20.065], [3.286, 3.916, 13.321], [4.269, 5.896, 14.486], [0.549, 1.719, 18.359], [6.807, 3.902, 19.201], [7.113, 5.644, 16.88], [1.197, 5.936, 17.334], [1.204, 3.199, 14.841], [0.397, 6.766, 14.004], [7.084, 1.703, 18.266], [5.27, 0.786, 16.899], [4.005, 5.958, 17.05], [10.113, 4.81, 22.163], [0.341, 0.924, 16.134], [4.85, 6.085, 19.529], [9.185, 2.947, 18.529], [7.917, 4.115, 14.938], [0.888, 4.505, 12.75], [5.864, 1.755, 9.433], [6.931, 8.18, 12.791], [2.026, 9.98, 15.583], [1.229, 3.626, 17.201]]}, "structure_after_r2SCAN": {"cell_angstrom": [10.5, 10.5, 31.0], "elements": "Si O O Si O O Si O O O O O O O O O O O Si Si O Si O O O O Si Si O O Si O O Si Si O Si O Si Si O O O O Si Si O O O O O O O Si Si O O O Si Si Si O O Si O O O Si O O O Si O O O O Hf O O O O Hf O O O O Hf O O O O O O Hf O Hf O O Hf O O O O Hf Hf Hf Hf Hf O Hf Hf Hf Hf O Hf Hf Hf O Hf O O O O Hf O Hf O O O O O O O O O O Hf O O Hf O Hf O O Th O O Th O O O O O O O O O O Th O Th Th O O Th Th Th Th O O O O O O Th O O Th Th O", "tags": "001001101000110110010000100110111011001001111000011011011100100101110101111211211112112222121222212212221121211121221122111221112212122211222112111111111111111111111111111111111111", "positions_angstrom": [[9.808, 4.388, 5.945], [6.827, 3.411, 7.738], [9.796, 6.642, 11.595], [0.954, 9.727, 6.392], [6.502, 7.398, 5.396], [5.037, 6.398, 9.681], [2.955, 4.477, 9.113], [2.878, 5.903, 8.3], [8.684, 7.735, 9.649], [0.759, 0.532, 5.406], [5.803, 4.938, 5.948], [9.678, 7.114, 7.4], [5.495, 5.618, 12.408], [4.322, 1.691, 11.489], [9.866, 4.404, 7.559], [3.348, 8.291, 9.496], [1.034, 9.117, 13.415], [4.779, 7.23, 7.233], [6.358, 0.833, 6.38], [9.778, 10.134, 10.853], [8.28, 4.0, 5.55], [10.03, 7.358, 5.837], [0.396, 3.266, 5.452], [7.738, 0.859, 7.279], [6.142, 4.074, 10.298], [0.888, 8.255, 5.711], [6.811, 3.658, 6.142], [10.194, 7.399, 10.19], [2.793, 9.743, 11.556], [4.859, 0.7, 7.096], [0.055, 4.696, 8.988], [4.921, 8.122, 11.919], [5.666, 4.071, 15.334], [3.263, 0.778, 7.53], [5.798, 3.257, 8.966], [3.1, 4.636, 10.719], [3.914, 7.117, 8.576], [10.159, 9.804, 7.414], [4.626, 0.997, 10.094], [6.037, 6.415, 6.591], [4.265, 3.652, 8.557], [0.397, 0.543, 11.603], [6.599, 9.928, 13.798], [1.447, 3.86, 8.954], [2.539, 4.741, 12.235], [0.844, 1.93, 6.257], [7.196, 6.24, 7.75], [6.655, 10.052, 5.399], [10.175, 5.834, 5.27], [3.886, 8.322, 16.246], [0.472, 6.26, 9.367], [2.39, 1.992, 6.82], [0.276, 8.856, 10.404], [1.602, 10.34, 12.468], [7.415, 8.677, 5.793], [8.675, 9.681, 11.949], [9.432, 4.403, 10.163], [3.297, 0.986, 9.124], [9.21, 0.554, 7.926], [8.287, 7.394, 8.168], [8.784, 5.292, 11.363], [6.299, 2.237, 5.535], [8.869, 8.301, 5.149], [4.019, 8.936, 10.884], [10.222, 1.77, 7.456], [7.416, 6.102, 10.918], [5.116, 9.974, 10.268], [5.831, 5.565, 10.836], [7.6, 8.695, 7.436], [9.14, 0.363, 9.542], [2.43, 9.941, 7.06], [4.04, 1.578, 16.904], [2.831, 0.668, 17.477], [8.512, 8.733, 20.982], [6.589, 5.186, 21.799], [6.555, 8.499, 25.513], [4.382, 7.409, 17.993], [3.037, 7.022, 21.078], [3.057, 8.502, 25.515], [8.94, 2.225, 21.12], [2.136, 5.177, 15.122], [5.63, 9.289, 15.586], [6.678, 9.971, 22.047], [4.802, 6.096, 23.511], [5.757, 7.682, 21.193], [3.048, 4.67, 21.812], [4.8, 2.098, 25.087], [10.053, 6.06, 25.472], [1.304, 8.821, 23.702], [3.054, 3.247, 25.525], [6.264, 0.522, 19.922], [6.551, 0.806, 25.458], [0.864, 9.584, 18.991], [3.054, 9.936, 23.982], [1.296, 0.851, 23.502], [6.556, 9.937, 23.985], [4.8, 0.846, 23.502], [7.06, 2.097, 13.65], [10.055, 9.94, 23.988], [10.055, 8.504, 25.52], [10.151, 0.073, 21.872], [4.805, 8.819, 23.696], [8.304, 0.85, 23.506], [4.805, 7.352, 25.092], [1.343, 5.727, 21.19], [8.249, 0.282, 21.124], [1.301, 2.098, 25.092], [4.689, 5.835, 21.226], [6.548, 3.247, 25.515], [5.061, 9.697, 20.95], [0.332, 2.021, 21.9], [5.667, 4.519, 17.524], [8.306, 7.353, 25.092], [7.961, 1.948, 16.073], [6.552, 4.687, 23.991], [3.052, 4.688, 23.998], [7.624, 7.074, 21.681], [1.149, 7.589, 15.707], [1.304, 7.355, 25.097], [10.052, 0.808, 25.463], [4.682, 2.754, 17.794], [3.165, 9.825, 21.626], [4.176, 8.992, 19.3], [10.054, 4.69, 23.998], [8.307, 6.099, 23.51], [2.262, 8.658, 20.117], [0.558, 7.591, 20.705], [8.521, 6.414, 20.11], [8.304, 3.573, 23.705], [8.308, 8.821, 23.7], [1.273, 2.037, 20.311], [3.054, 6.06, 25.468], [4.131, 10.148, 14.482], [3.05, 0.805, 25.453], [1.303, 3.574, 23.71], [6.557, 6.057, 25.463], [7.959, 7.43, 16.34], [0.63, 5.075, 19.419], [4.799, 3.57, 23.7], [8.302, 2.101, 25.092], [10.051, 3.25, 25.524], [9.698, 8.452, 19.378], [10.055, 5.127, 15.436], [1.3, 6.101, 23.514], [8.647, 0.485, 14.421], [2.661, 6.289, 12.775], [8.731, 7.545, 14.393], [4.86, 1.706, 13.604], [6.081, 7.426, 14.683], [9.453, 7.47, 17.66], [6.232, 7.989, 17.344], [2.374, 7.271, 18.474], [3.512, 2.151, 15.479], [7.726, 9.619, 16.131], [8.6, 4.796, 12.839], [8.878, -0.065, 19.124], [9.738, 2.432, 14.181], [2.088, 0.981, 13.512], [8.852, 4.174, 19.853], [3.466, 3.789, 13.227], [4.335, 5.752, 14.475], [0.66, 1.394, 18.159], [6.952, 3.545, 18.779], [7.362, 5.497, 16.721], [1.258, 5.656, 17.191], [1.348, 2.981, 14.66], [0.419, 6.577, 13.873], [7.231, 1.287, 18.024], [5.352, 0.584, 16.666], [4.094, 5.691, 16.855], [10.328, 4.418, 21.877], [0.351, 0.543, 15.982], [5.045, 5.733, 19.218], [9.314, 2.595, 18.382], [8.044, 3.898, 14.854], [1.011, 4.363, 12.619], [5.874, 1.713, 9.367], [7.051, 8.037, 12.69], [2.106, 9.652, 15.504], [1.274, 3.301, 16.964]]}, "run_times": ["melt and quench of 2 cells with the learned potential PET-MAD, 64 runs (180 atoms): 2,198 to 5,347 s each on 4 vCPUs (AMD EPYC, Intel Xeon).", "r²SCAN relaxation, 127 runs (180 atoms): 214 to 1,680 s each on 16 vCPUs (AMD EPYC, Intel Xeon).", "HSE06 single point, 4 runs (180 atoms): 546 to 1,137 s each on 16 vCPUs (AMD EPYC, Intel Xeon)."]}